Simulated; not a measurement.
{"formula": "CdSiP2", "space_group": "I-42d", "property": "the elastic constants, and the bulk, shear and Young's moduli", "method": {"name": "small strains, starting from the crystal as relaxed in r²SCAN", "program": "VASP 6.6.1", "run_in": "r²SCAN", "as_run": ["VASP strained the relaxed crystal, in r²SCAN."], "in_general": "The cell is strained slightly along each independent direction, its atoms are relaxed, and the elastic constants are read from the stresses, in the ground state's own method and magnetic order. The moduli are Hill's means for a dense polycrystal at 0 K. They say how a perfect crystal gives at first, and nothing of when it yields or breaks. Our DFT code, VASP or ABINIT gives the forces and stresses, and our own scripts fit the constants to them. Outside our DFT code they also relax the atoms, and they correct VASP's stress for its cutoff."}, "notes": ["VASP strained the relaxed crystal, in r²SCAN."], "structure": {"cell": {"a": 5.688, "c": 10.481}, "sites": [["Cd", "4a", 0, 0, 0], ["Si", "4b", 0, 0, 0.5], ["P", "8d", 0.296, 0.25, 0.125]], "relaxed_in": "r²SCAN", "starting_structure": "a calculated one from the Open Quantum Materials Database"}, "values": {"bulk_modulus_in_GPa": 84, "shear_modulus_in_GPa": 43, "Young's_modulus_in_GPa": 110}, "notes_on_the_results": {"notes": ["Elastic constants in GPa (atoms relaxed under strains of about 1%, x along a and y in the plane of a and b): C₁₁ = 128, C₁₂ = 59.0, C₁₃ = 67.1, C₃₃ = 111, C₄₄ = 58.4, C₆₆ = 54.5.", "A polycrystal, by Hill's mean: bulk modulus 83.5 GPa, shear modulus 42.9 GPa, Young's modulus 110 GPa, Poisson's ratio 0.28."]}, "run_times": {"this_calculation": ["The learned potential PET-OMat, finite-difference Hessian to precondition DFT's relaxation, 5 runs (8 atoms): 8 to 11 s each on 4 vCPUs (AMD EPYC), summing to 48 s.", "VASP, r²SCAN relaxation in a fixed cell for the elastic constants, 4 runs (8 atoms, 5×5×5 k-mesh): from 62 s (2 steps) to 3.7 min (3 steps) on 16 vCPUs (AMD EPYC), summing to 9.3 min.", "VASP, r²SCAN relaxation in a fixed cell for the elastic constants (8 atoms, 5×5×5 k-mesh, 2 steps): 2.4 min on 4 vCPUs (Intel Xeon).", "Together these used 2.7 vCPU-hours."]}}